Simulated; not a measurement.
{"formula": "Y2CoIr3P4", "space_group": "P-4m2", "property": "orbital make-up of the electronic states", "method": {"name": "r²SCAN, with Löwdin's projections of the states", "program": "our DFT code", "known_error": "In our tests on 61 crystals, our DFT code and VASP agreed within 0.05 eV on a centre and 1 point on a share nine times in ten, but another choice of orbitals often changes a share by 10 to 60% of itself, and typically moves a centre by 0.1 eV, or by 0.3 for an early metal's d and 0.7 for a metal's p."}, "notes": ["Our DFT code projects the states on free atoms' orbitals, made orthogonal by Löwdin's method, and our own script averages over energy, so counts and shares are approximate.", "A shell's centre is the mean energy of the middle 80% of its filled states, over all its element's atoms, and its marks are the means around their 10% and 90% points. Its count includes its share of the bonds, so a formally empty shell has one too.", "Energies are from the Fermi level, and states are counted down to −12 eV, or −17 for Y 4d and P 3p. A shell may have gaps between its marks, so its centre is a mean and needn't be a level. Weight in a distant band can pull a mark far out, and the centre too.", "Densities of states are of both spins, and are converged to about 5%, except beside narrow peaks and in dips. Those at the Fermi level are averaged over about 0.1 eV, so beside a steep edge they take in its tail.", "The rest of the states lies in shells that aren't named, such as most elements' outer s, or in no orbital, as between the atoms. Most metals' empty p shells aren't projected on, so their neighbours' counts and shares take in part of that weight.", "The d shell of Y is wide enough to take in part of the neighbours' states, so its weight in the filled states and at the Fermi level can be too high.", "These states are calculated without spin–orbit coupling, which would split Ir 5d.", "The remaining notes are on the crystal's structure and ground state.", "r²SCAN puts the magnetic metals Cr, Fe and Co too low in energy beside many of their compounds, so one that has been made can seem unstable, most of all where that element is among its competing phases.", "r²SCAN can give a metal moments that are too large, or that the real one lacks, and can choose the wrong order."], "values": {"filled_shells": {"Y 4d": {"electrons_per_atom": 2.2, "centre_eV": -3.13, "lower_mark_eV": null, "upper_mark_eV": -0.5}, "Co 3d": {"electrons_per_atom": 7.9, "centre_eV": -2.07, "lower_mark_eV": -4.1, "upper_mark_eV": -0.7}, "Ir 5d": {"electrons_per_atom": 7.9, "centre_eV": -3.91, "lower_mark_eV": -6.7, "upper_mark_eV": -1.4}, "P 3p": {"electrons_per_atom": 3.6, "centre_eV": -5.28, "lower_mark_eV": -7.7, "upper_mark_eV": -1.4}}, "states_at_the_fermi_level_per_eV_per_atom": 0.41, "mean_states_per_eV_per_atom_in_ranges_from_the_fermi_level": {"−1.5 to 0 eV": 0.59, "−0.3 to 0 eV": 0.41, "0 to 0.3 eV": 0.32, "0 to 1.5 eV": 0.33}, "shares_at_the_fermi_level_percent": {"Y 4d": 26, "Ir 5d": 23, "P 3p": 22, "Co 3d": 15, "the rest": 14}, "states_at_the_fermi_level_per_eV_per_atom_of_its_element": {"Y 4d": 0.54, "Co 3d": 0.61, "Ir 5d": 0.32, "P 3p": 0.23}}, "structure": {"cell": {"a": 4.119, "c": 9.311}, "sites": [["Y", "2g", 0, 0.5, 0.2554], ["Co", "1a", 0, 0, 0], ["Ir", "1b", 0.5, 0.5, 0], ["Ir", "2g", 0, 0.5, 0.6156], ["P", "1c", 0.5, 0.5, 0.5], ["P", "1d", 0, 0, 0.5], ["P", "2g", 0, 0.5, 0.87]], "relaxed_in": "r²SCAN", "starting_structure": "a calculated one from the Alexandria database"}, "ground_state": {"method": "r²SCAN", "program": "our DFT code", "energy_above_hull_meV_per_atom": 75, "magnetic_order": "antiferromagnetic"}, "notes_on_the_results": {"notes": ["Part of Y 4d lies far down, among the s bands, which pull its lower mark down to −9.7 eV, so that isn't given as a value.", "Within 1.5 eV of the Fermi level the density of states, per eV and atom and averaged over about 0.1 eV, is highest (0.78) at −1.00 eV. Within 1.5 eV of the Fermi level it is lowest (0.25) at +1.05 eV."]}, "run_times": {"this_property": ["Our DFT code, r²SCAN single point with density of states (20 atoms, 7×7×7 k-mesh, 12×12×12 k-mesh for the density of states, spin-polarised): 3.5 min on 16 vCPUs (AMD EPYC)."]}}